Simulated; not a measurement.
{"formula": "Na2Ag2NpSe4", "space_group": "C2/m", "property": "band gap", "method": {"name": "HSE06, without phonons or spin–orbit coupling", "program": "dft", "known_error": "We have no test on such magnets, and in our tests on four magnetic dioxides of actinides HSE06 missed the measured gap by 0.3 eV on average."}, "notes": ["Whether the gap is direct is judged in the zone of the magnetic cell, which is twice as large as the crystal's primitive cell and folds its bands.", "Spin–orbit coupling, which is left out, splits a partly filled f shell, and may change this gap markedly.", "The remaining notes are on the crystal's structure and ground state.", "A partly filled 5f shell has several states in r²SCAN, and a calculation can end in one that is up to 0.1 eV per atom above the lowest, with another gap and another ranking of the magnetic orders.", "The ground state's moments on neptunium are the spins alone, without the orbital moments that spin–orbit coupling brings. The real moments on neptunium, and their order, may be quite different, or they may vanish.", "r²SCAN puts the filled 5f levels of neptunium too high and the empty ones too low, so the real gap may be much wider than r²SCAN's.", "r²SCAN can choose the wrong magnetic order, or give one to a crystal that really has none."], "values": {"band_gap_eV": 1.41, "gap_type": "indirect", "least_direct_gap_eV": 1.55, "band_gap_with_spin_orbit_eV": null}, "structure": {"cell": {"a": 15.309, "b": 4.168, "c": 7.753, "beta": 116.64}, "sites": [["Na", "4i", 0.1434, 0, 0.5553], ["Ag", "4i", 0.3195, 0, 0.0244], ["Np", "2a", 0, 0, 0], ["Se", "4i", 0.2076, 0, 0.2202], ["Se", "4i", 0.4943, 0, 0.7393]], "relaxed_in": "r²SCAN", "starting_structure": "a calculated one from the Alexandria database"}, "ground_state": {"method": "r²SCAN", "program": "dft", "energy_above_hull_meV_per_atom": 7, "band_gap_eV": 0.7, "band_gap_with_spin_orbit_eV": 0.65, "magnetic_order": "antiferromagnetic"}, "notes_on_the_results": {"notes": ["HSE06 with spin–orbit coupling isn't set up here for magnets. The change that the coupling makes in r²SCAN would leave a gap of 1.36 eV, but what it does to this partly filled shell there needn't hold in HSE06."]}, "run_times": {"this_property": ["HSE06 single point with band energies (18 atoms, 3×3×3 k-mesh, bands at 8 k-points, spin-polarised): 15 min on 32 vCPUs (Intel Xeon).", "PBEsol+U single point, 2 runs (18 atoms, 8 k-points, spin-polarised): 5.9 to 9.2 min each on 4 vCPUs (Intel Xeon).", "PBEsol+U search for the lowest filling of the orbitals (18 atoms, 8 k-points, spin-polarised, light settings): 17 min on 4 vCPUs (Intel Xeon).", "HSE06 single point with band energies, with its SCF unconverged, 2 runs (18 atoms, 3×3×3 k-mesh, bands at 8 k-points, spin-polarised): 6.5 to 9.0 min each on 32 vCPUs (Intel Xeon).", "Together these used 19 vCPU-hours."]}}